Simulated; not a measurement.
{"formula": "AgInTeS", "space_group": "Cc", "property": "point defect", "of": {"defect": "Ag vacancy"}, "method": {"name": "r²SCAN+rVV10 supercell at one k-point, searched from several starting structures in PBEsol, corrected for its size, and set against HSE06's band edges", "program": "VASP 6.6.1, with our DFT code for the band edges and the permittivity, and pydefect 0.10.1 for the correction"}, "notes": ["Charges from +1 to −1 were calculated, in a supercell of 48 atoms whose images lie 11.4 Å apart. There, at one mean-value k-point, away from Γ, VASP relaxed six defect structures with PBEsol, and then, with r²SCAN+rVV10, the best at each charge that the defect held. A relaxation stops, often at its first step in the second functional, once it is predicted to gain under 4 meV more in the first or 8 meV in the second, and that gain is counted. One that runs out of steps may have up to 50 meV left. The size correction (after Kumagai and Oba) uses a static permittivity of 10.8 to 12.1 by axis.", "The remaining notes are on the crystal's structure and ground state.", "r²SCAN+rVV10 puts Cu's and Ag's filled d levels too high, so such a compound's gap is typically 0.6 to 1.1 eV too narrow, and can close."], "caution": "Some of these results are doubtful; see the notes after them.", "values": {"host_band_gap_eV": 1.15, "stable_charges": [0, -1], "transition_levels": [{"charges": "0/-1", "above_valence_band_eV": 0.04, "below_conduction_band_eV": 1.11, "kind": "shallow acceptor"}], "formation_energy_with_fermi_level_at_valence_band_top_eV": {"0": 0.92, "-1": 0.96}, "formation_energy_with_fermi_level_in_mid_gap_eV": 0.39, "growth_for_these_energies": {"favours_the_defect": "most", "chemical_potentials_from_elements_at_0_K_eV": {"Ag": -0.12}, "in_equilibrium_with": ["the phases into which the crystal would decompose, in its place", "elemental Te", "solid Ag₂Te from the Materials Project"]}, "opposite_growth": {"chemical_potentials_from_elements_at_0_K_eV": {"Ag": 0.0}, "in_equilibrium_with": ["the phases into which the crystal would decompose, in its place", "elemental Ag"], "adds_to_formation_energy_eV": 0.12}}, "structure": {"cell": {"a": 8.691, "b": 8.729, "c": 7.32, "beta": 124.99}, "sites": [["Ag", "4a", 0, 0.1568, 0], ["In", "4a", 0.0345, 0.3861, 0.5001], ["Te", "4a", 0.1433, 0.1172, 0.7469], ["S", "4a", 0.1464, 0.3856, 0.2531]], "relaxed_in": "r²SCAN+rVV10", "starting_structure": "a calculated one from the Open Quantum Materials Database"}, "ground_state": {"method": "r²SCAN+rVV10", "program": "our DFT code", "energy_above_hull_meV_per_atom": 34, "magnetic_order": "none"}, "repeats": [{"of": "the study of a defect", "report": ["With r²SCAN+rVV10, our DFT code recomputed the charge states that are stable or nearly so, on VASP's structures, with its own PAW files and elemental energies. The conditions of growth, the permittivity and HSE06's shift of the band edges weren't recomputed. Our DFT code's orbitals weren't examined, so VASP's runs decide which states count, and which of them move with a band edge. VASP's values are in brackets. Counting from the valence-band top, it has (0/−1) shallow, about 0.041 eV from the valence-band top by a hydrogen-like model (shallow, about 0.04 eV from the valence-band top by a hydrogen-like model). The defect's formation energy in mid-gap is 0.40 eV (0.39 eV). A shallow level comes from our DFT code's own mass, but the search for a deeper state wasn't repeated.", "VASP finds no donor level, and the states that our DFT code repeated give none. A shallow level is a hydrogen-like estimate from our DFT code's own mass, and the search for a deeper state wasn't repeated."], "run_times": {"this_calculation": ["Our DFT code, r²SCAN+rVV10 single point, 2 runs (1 k-point): 24 s (48 atoms) and 25 s (47 atoms, charged cell) on 4 vCPUs (Intel Xeon).", "pydefect, finite-size charge corrections: 3 s on 4 vCPUs (AMD EPYC).", "Our DFT code, r²SCAN+rVV10 single point with band energies, 2 runs (8 atoms, 80 k-points): 16 s (bands at 4 k-points) and 20 s (bands at 26 k-points) on 4 vCPUs (Intel Xeon).", "Together these used 5.9 vCPU-minutes."]}}], "notes_on_the_results": {"notes": ["Aligned by the mean electrostatic potential, HSE06's valence-band top lies 0.32 eV below r²SCAN+rVV10's, and its conduction-band bottom 0.19 eV above r²SCAN+rVV10's, whose gap is 0.64 eV with the supercell's settings. These values leave out spin–orbit coupling, which narrows the ground state's gap by 0.05 eV. Unless it is said below, a deep level stays put while those edges move, so its depth changes by that edge's shift.", "The level (0/−1) is shallow: no deeper state of its hole was found by a search that began in PBEsol, and a hydrogen-like model with a calculated band mass of 0.38 free-electron masses binds it by roughly 0.04 eV.", "At a charge of −1, its 2 nearest S (at first 2.52 to 2.55 Å away) move about 0.1 Å inwards, and its 2 nearest Te (at first 2.78 to 2.82 Å away) move about 0.25 Å inwards.", "These energies put the crystal 34 meV per atom above its competing phases of other formulas, so it is taken as level with them, which narrows the chemical potentials' range or fixes them.", "With the Fermi level less than 0.19 eV below the conduction-band bottom its energy is below zero, so it would form until it had pushed the Fermi level back."], "on_the_method": {"known_error": "This sort of defect wasn't checked systematically, but donors' levels deeper than 0.1 eV were 0.4 eV from measured ones on average, and anion vacancies' 0.6 eV; formation energies were 0.5 eV off for Schottky and Frenkel pairs, nearly all in halides, and a like calculation of neutral oxygen vacancies was 0.8 eV off."}}, "run_times": {"this_property": ["Our DFT code, r²SCAN single point, 2 runs (8 atoms): 7 s (45 k-points) and 15 s (180 k-points) on 4 vCPUs (AMD EPYC).", "Our DFT code, r²SCAN single point with band energies (8 atoms, 5×5×5 k-mesh, bands at 171 k-points): 21 s on 16 vCPUs (AMD EPYC).", "Our DFT code, r²SCAN single point with band energies (8 atoms, 5×5×5 k-mesh, bands at 5 k-points): 23 s on 4 vCPUs (AMD EPYC).", "Our DFT code, HSE06 single point with band energies (8 atoms, 75 k-points, bands at 1 k-point): 2.2 min on 16 vCPUs (AMD EPYC).", "Our DFT code, HSE06 single point (8 atoms, 75 k-points): 1.8 min on 16 vCPUs (AMD EPYC).", "Our DFT code, r²SCAN single point with band energies (8 atoms, 80 k-points, bands at 4 k-points): 12 s on 4 vCPUs (AMD EPYC).", "Our DFT code, r²SCAN DFPT Γ-point phonons, permittivity and Born charges with their ground state (8 atoms, 180 k-points, further k-points of its own for the field's response): 2.6 min on 16 vCPUs (AMD EPYC).", "pydefect, finite-size charge corrections, 5 runs: 2 s each on 4 vCPUs, summing to 10 s.", "Its runs, timed or not, include those on the perfect crystal, and any on an element, but not those behind its hull of competing phases."]}}